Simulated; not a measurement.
{"reaction": "Nb(OiPr)5 + H2O → Nb(OH)(OiPr)4 + iPrOH", "what": "Exchange of OiPr in pentaisopropoxoniobium with H2O, in the gas", "ligands": {"OiPr": "isopropoxo", "OH": "hydroxo"}, "about": "Each species is calculated as one uncharged molecule in vacuum, in its lowest form found, whatever its form in a real solid, liquid or vapour. Molecules are chosen to fill series, and some have never been made.", "series": ["Exchange of X in NbX5 with H2O, in the gas"], "method": {"program": "The DFT code, in Gaussian basis sets, with all electrons and scalar relativity (X2C).", "structures": "Shapes, conformers and spins were searched with the learned potential OrbMol-v2. The lowest few of each spin were then relaxed in PBE0-D3(BJ), which also gave the harmonic vibrations. That used x2c-TZVPPall on C and H, and the energies' basis on other atoms.", "energies": "Single points on those structures, each with a search for lower electronic states, in x2c-TZVPPall (quadruple zeta from K on) with added diffuse functions, and with no counterpoise correction. Open shells are unrestricted, and so is a singlet where that lowers it. Each species has the spin that is lowest in ωB97M-V, which is the main method. ωB97M(2) is a double hybrid.", "thermal_terms": "An ideal gas at 1 bar, of rigid rotors with PBE0-D3(BJ)'s unscaled harmonic vibrations. The entropy of modes under about 100 cm⁻¹ is damped by Grimme's formula. Only one conformer counts, so entropies and free energies of floppy molecules are rough. All the methods share these terms, and the spin–orbit shift.", "charges_and_bond_orders": "Intrinsic charges and spin populations come from the DFT code's own form of intrinsic atomic orbitals, and bond orders are Wiberg–Mayer indices in similar orbitals.", "spin_orbit_coupling": "Its shift is that of self-consistent two-component PBE0, in a triple-zeta basis with spin–orbit core potentials on heavy atoms. A light degenerate radical has its first-order lowering instead, and a free F, Cl or Br atom has its hydride's shift plus that lowering (an atom's from the DFT code's built-in PBE atom)."}, "check_against_measurements": "This reaction counts as unchecked, as the check had too few cases like it. On 30 measured exchange enthalpies (nearly all the mean, per ligand, of replacing all of a centre's halides, methyls or hydrides with HF or water), ωB97M-V is off by a mean of 5 kJ/mol (11%), and passes the marks that were set beforehand.", "check_of_the_search": "Of 139 random reactions that were searched again, with 2.5 times the effort and other random starts, 0 of 263 species and 2 of 32 saddles came out over 4 kJ/mol lower. The largest fall in a barrier was 41 kJ/mol (13%). The reaction enthalpies moved by a mean of 0.1 kJ/mol (0.04%). That leaves out 1 whose repeat hadn't ended.", "products_less_reactants": {"enthalpy_at_298_K_kJ_per_mol": {"ωB97M-V": 11.6, "PBE0-D3(BJ)": 9.5, "r²SCAN-D4": 7.6, "ωB97M(2)": 12.8}, "agreement": "The 4 values agree on its sign. They span 5 kJ/mol, or 45% of ωB97M-V's.", "its_parts_kJ_per_mol": {"ωB97M-V electronic energy": 10.4, "spin–orbit shift": 0.0, "PBE0-D3(BJ) zero-point energy": 5.9, "heating to 298 K": -4.6}, "PBE0-D3(BJ)_entropy_at_298_K_J_per_mol_K": 30, "ωB97M-V_Gibbs_energy_at_1_bar_kJ_per_mol": {"298 K": 3, "500 K": -6, "700 K": -15}, "D3(BJ)_dispersion's_part_of_PBE0's_value_kJ_per_mol": 17.9}, "barrier": {"path": "One step, in the reactant's spin, in which one molecule of the co-reactant binds to the centre, and passes a hydrogen to the leaving ligand's donor atom. No other mechanism was searched, and one may be faster. Any complex of the two reactants isn't calculated here. Where a Lewis acid meets a base such as NH3 or H2O, the barrier from their complex can be higher by 100 kJ/mol or more.", "search": "It's the lowest found in 48 tries with the learned potential OrbMol-v2, refined in PBE0-D3(BJ). Only the potential's own saddle, which lies close by, was followed downhill to both sides.", "check_against_measurements": "This kind of step is unchecked, as the check had no such case. A check on 9 measured activation energies (of β-hydride elimination from alkyls of B, Al and Ga, and of the decay of SiH4, Si2H6 and GeH4) missed its marks, as only 5 gave a saddle in PBE0. With ωB97M-V added for such saddles, 9 of the same cases give one, and ωB97M-V is off by a mean of 10 kJ/mol (6.3%), and most on Si2H6, whose saddle lies under its products. Its changes between like molecules are 83% off, and too few are clear for a verdict.", "notes": ["The saddle lies below the separate reactants, which first bind to each other.", "In enthalpy the saddle lies below the separate products, so parting those takes more than this barrier."], "from_the_separate_reactants_to_the_saddle_without_tunnelling": {"enthalpy_at_298_K_kJ_per_mol": {"ωB97M-V": -20.8, "PBE0-D3(BJ)": -19.8, "r²SCAN-D4": -29.3, "ωB97M(2)": -19.0}, "agreement": "The 4 values agree on its sign. They span 10 kJ/mol, or 50% of ωB97M-V's.", "its_parts_kJ_per_mol": {"ωB97M-V electronic energy": -15.2, "spin–orbit shift": 0.0, "PBE0-D3(BJ) zero-point energy": 0.3, "heating to 298 K": -6.0}, "PBE0-D3(BJ)_entropy_at_298_K_J_per_mol_K": -174, "ωB97M-V_Gibbs_energy_at_1_bar_kJ_per_mol": {"298 K": 31, "500 K": 66, "700 K": 101}, "D3(BJ)_dispersion's_part_of_PBE0's_value_kJ_per_mol": -13.7}, "saddle_in_PBE0-D3(BJ)": {"imaginary_wavenumber_cm⁻¹": 840, "breaking": [{"bond": "O–H", "length_Å": 1.218, "order": 0.41}, {"bond": "Nb–O", "length_Å": 2.193, "order": 0.37}], "forming": [{"bond": "O–H", "length_Å": 1.191, "order": 0.43}, {"bond": "Nb–O", "length_Å": 2.23, "order": 0.36}], "moving_hydrogen's_intrinsic_charge_e": 0.36, "centre's_intrinsic_charge_e": 1.79, "atoms_Å": "Nb 0.000 0.000 0.000; C -1.183 4.092 -1.155; C -0.368 3.229 -0.214; C 0.906 3.914 0.234; O -0.026 2.017 -0.859; H -0.602 4.326 -2.050; H -1.467 5.029 -0.673; H -2.095 3.577 -1.463; H -0.974 3.002 0.673; H 0.683 4.825 0.794; H 1.488 3.249 0.872; H 1.516 4.179 -0.632; C -1.278 -3.527 -1.298; C -0.031 -3.033 -0.593; C 0.522 -4.045 0.389; O -0.331 -1.845 0.098; H -1.664 -2.763 -1.974; H -1.062 -4.428 -1.877; H -2.056 -3.760 -0.568; H 0.741 -2.799 -1.340; H 0.794 -4.969 -0.125; H 1.410 -3.649 0.884; H -0.224 -4.278 1.151; C -3.769 -0.308 0.569; C -2.912 0.912 0.840; C -3.304 1.623 2.121; O -1.567 0.528 0.922; H -3.665 -1.028 1.384; H -4.821 -0.028 0.484; H -3.455 -0.785 -0.359; H -3.017 1.606 -0.004; H -3.198 0.947 2.972; H -2.667 2.492 2.293; H -4.341 1.959 2.073; C 2.246 -0.840 -3.433; C 1.963 0.279 -2.449; C 3.218 1.029 -2.046; O 1.355 -0.247 -1.304; H 1.326 -1.366 -3.698; H 2.936 -1.563 -2.992; H 2.693 -0.448 -4.348; H 1.268 0.997 -2.907; H 3.925 0.347 -1.568; H 3.699 1.475 -2.918; H 2.967 1.820 -1.339; C 2.265 1.389 3.300; C 0.959 0.797 2.811; C 0.518 -0.392 3.640; O 1.110 0.402 1.465; H 2.164 1.741 4.329; H 2.568 2.229 2.676; H 3.054 0.635 3.267; H 0.173 1.563 2.848; H 0.380 -0.102 4.684; H -0.424 -0.791 3.262; H 1.272 -1.181 3.596; O -1.336 0.346 -1.751; H -0.819 1.425 -1.521; H -1.012 -0.017 -2.576"}}, "rates": {"method": "Transition-state theory for this one path, with no tunnelling or recrossing, for a free precursor molecule in 100 Pa of the co-reactant. It's capped where the step or its reverse would outrun the collisions of hard spheres 5 Å across. Where the two bind by over about 90 kJ/mol, most of the precursor can be held as their complex, and reacts more slowly than this. It's the forward rate alone, in the high-pressure limit, so a small molecule at a reactor's pressure can be far slower, and a surface far faster. The rates aren't checked against measurements, and an error of 10 kJ/mol changes one 8-fold at 300 °C. The methods share their entropies, whose error can be tenfold too, and isn't in the spread.", "200 °C": {"log10_of_the_rate_per_s": {"ωB97M-V": 3.2, "PBE0-D3(BJ)": 3.1, "r²SCAN-D4": 4.2, "ωB97M(2)": 3.0}, "spread_across_methods_in_powers_of_ten": 1.1, "in_ωB97M-V": {"set_by": "the saddle", "ΔH_kJ_per_mol": -21, "log10_of_the_prefactor_of_exp(−ΔH/RT)_per_s": 0.9}}, "300 °C": {"log10_of_the_rate_per_s": {"ωB97M-V": 2.9, "PBE0-D3(BJ)": 2.8, "r²SCAN-D4": 3.7, "ωB97M(2)": 2.7}, "spread_across_methods_in_powers_of_ten": 0.9, "in_ωB97M-V": {"set_by": "the saddle", "ΔH_kJ_per_mol": -21, "log10_of_the_prefactor_of_exp(−ΔH/RT)_per_s": 1.0}}, "400 °C": {"log10_of_the_rate_per_s": {"ωB97M-V": 2.7, "PBE0-D3(BJ)": 2.6, "r²SCAN-D4": 3.4, "ωB97M(2)": 2.6}, "spread_across_methods_in_powers_of_ten": 0.8, "in_ωB97M-V": {"set_by": "the saddle", "ΔH_kJ_per_mol": -20, "log10_of_the_prefactor_of_exp(−ΔH/RT)_per_s": 1.2}}}, "species": [{"species": "Nb(OiPr)5", "name": "pentaisopropoxoniobium", "formula": "C15H35NbO5", "spin": "singlet", "starts_relaxed": {"by the learned potential": 64, "by DFT, until clearly higher": 2}, "in_PBE0-D3(BJ)": {"bonds_to_the_centre": [{"ligand": "OiPr", "count": 1, "distances_Å": {"Nb–O": 1.906}, "bond_order": 0.9, "relaxed_force_constant_N_per_m": 309, "ligand's_intrinsic_charge_e": -0.37}, {"ligand": "OiPr", "count": 2, "distances_Å": {"Nb–O": 1.918}, "bond_order": 0.87, "relaxed_force_constant_N_per_m": 294, "ligand's_intrinsic_charge_e": -0.39}, {"ligand": "OiPr", "count": 2, "distances_Å": {"Nb–O": 1.891}, "bond_order": 0.95, "relaxed_force_constant_N_per_m": 351, "ligand's_intrinsic_charge_e": -0.33}], "angles_degrees": {"O–Nb–O": [83, 89, 90, 93, 96, 117, 127, 170]}, "centre's_charge_e": {"intrinsic": 1.79, "Bader": 2.86}, "dipole_moment_D": 0.69, "highest_filled_level_eV": -7.43, "orbital_gap_eV": 6.61, "zero_point_energy_kJ_per_mol": 1289.0, "entropy_at_298_K_J_per_mol_K": 805, "strongest_harmonic_infrared_bands_[cm⁻¹,km/mol]": [[1023, 766], [1151, 388], [1170, 293], [1188, 377], [3131, 353]], "atoms_Å": "Nb 0.000 0.000 0.000; C -1.946 2.972 -1.908; C -1.210 2.778 -0.598; C -0.481 4.031 -0.156; O -0.277 1.734 -0.741; H -1.246 3.252 -2.698; H -2.698 3.759 -1.817; H -2.449 2.050 -2.204; H -1.929 2.489 0.179; H -1.183 4.856 -0.013; H 0.042 3.856 0.786; H 0.254 4.327 -0.907; C -1.512 -3.195 -2.231; C -0.397 -2.758 -1.302; C 0.010 -3.853 -0.334; O -0.827 -1.632 -0.576; H -1.788 -2.382 -2.905; H -1.203 -4.053 -2.832; H -2.395 -3.475 -1.653; H 0.480 -2.479 -1.899; H 0.355 -4.738 -0.872; H 0.816 -3.507 0.314; H -0.839 -4.136 0.292; C -3.181 -0.402 2.689; C -2.871 -0.385 1.205; C -3.941 0.336 0.407; O -1.624 0.214 0.995; H -3.234 0.618 3.077; H -4.138 -0.893 2.878; H -2.406 -0.939 3.238; H -2.800 -1.419 0.837; H -4.040 1.371 0.744; H -3.688 0.339 -0.654; H -4.908 -0.158 0.527; C 3.086 0.860 -2.445; C 2.026 -0.225 -2.482; C 0.992 0.024 -3.566; O 1.408 -0.293 -1.228; H 3.804 0.663 -1.649; H 2.618 1.828 -2.257; H 3.622 0.908 -3.395; H 2.514 -1.191 -2.669; H 0.488 0.975 -3.385; H 1.467 0.059 -4.549; H 0.242 -0.768 -3.576; C 1.921 0.646 3.643; C 0.820 -0.121 2.941; C 0.727 -1.561 3.402; O 1.067 -0.095 1.549; H 1.741 0.674 4.719; H 1.968 1.671 3.273; H 2.887 0.171 3.463; H -0.142 0.375 3.122; H 0.513 -1.610 4.472; H -0.068 -2.083 2.866; H 1.669 -2.079 3.212"}}, {"species": "H2O", "name": "water", "formula": "H2O", "smiles": "O", "spin": "singlet"}, {"species": "Nb(OH)(OiPr)4", "name": "hydroxotetraisopropoxoniobium", "formula": "C12H29NbO5", "spin": "singlet", "starts_relaxed": {"by the learned potential": 48, "by DFT, until clearly higher": 3}, "in_PBE0-D3(BJ)": {"bonds_to_the_centre": [{"ligand": "OH", "count": 1, "distances_Å": {"Nb–O": 1.953}, "bond_order": 0.84, "relaxed_force_constant_N_per_m": 295, "ligand's_intrinsic_charge_e": -0.44}, {"ligand": "OiPr", "count": 3, "distances_Å": {"Nb–O": 1.887}, "bond_order": 0.94, "relaxed_force_constant_N_per_m": 348, "ligand's_intrinsic_charge_e": -0.35}, {"ligand": "OiPr", "count": 1, "distances_Å": {"Nb–O": 1.902}, "bond_order": 0.93, "relaxed_force_constant_N_per_m": 326, "ligand's_intrinsic_charge_e": -0.34}], "angles_degrees": {"O–Nb–O": [81, 86, 92, 95, 115, 122, 167]}, "centre's_charge_e": {"intrinsic": 1.8, "Bader": 2.86}, "dipole_moment_D": 0.24, "highest_filled_level_eV": -7.65, "orbital_gap_eV": 6.87, "zero_point_energy_kJ_per_mol": 1067.6, "entropy_at_298_K_J_per_mol_K": 719, "strongest_harmonic_infrared_bands_[cm⁻¹,km/mol]": [[1025, 488], [1038, 447], [1169, 293], [1195, 350], [3133, 294]], "atoms_Å": "Nb 0.000 0.000 0.000; O -1.028 -1.649 -0.191; H -1.937 -1.627 0.113; C 2.415 -0.705 3.169; C 2.409 0.123 1.902; C 3.110 1.455 2.073; O 1.071 0.356 1.512; H 3.439 -0.923 3.481; H 1.894 -1.650 3.011; H 1.913 -0.166 3.976; H 2.900 -0.442 1.100; H 4.154 1.306 2.353; H 3.080 2.025 1.143; H 2.621 2.043 2.853; C -3.757 1.614 0.398; C -2.901 0.626 1.167; C -2.983 0.829 2.668; O -1.576 0.734 0.752; H -3.666 1.444 -0.676; H -4.807 1.517 0.680; H -3.431 2.633 0.612; H -3.260 -0.393 0.936; H -4.009 0.708 3.019; H -2.349 0.108 3.186; H -2.641 1.833 2.926; C 0.087 1.273 -3.768; C 0.934 1.473 -2.528; C 1.549 2.855 -2.460; O 0.130 1.276 -1.383; H -0.726 2.002 -3.793; H 0.691 1.395 -4.669; H -0.347 0.272 -3.777; H 1.732 0.720 -2.513; H 2.198 3.028 -3.321; H 2.142 2.966 -1.552; H 0.767 3.618 -2.455; C 2.640 -3.053 -0.377; C 1.613 -2.379 -1.265; C 2.068 -2.298 -2.709; O 1.349 -1.088 -0.784; H 2.287 -3.091 0.654; H 2.828 -4.074 -0.714; H 3.585 -2.504 -0.401; H 0.671 -2.940 -1.213; H 1.310 -1.812 -3.324; H 2.246 -3.297 -3.112; H 2.996 -1.726 -2.785"}}, {"species": "iPrOH", "name": "isopropanol", "formula": "C3H8O", "smiles": "CC(C)O", "spin": "singlet"}], "run_times": ["search over shapes, conformers and spins, with the learned potential OrbMol-v2, 4 runs (3 to 56 atoms): 13 to 1,847 s each on 4 vCPUs (AMD EPYC).", "PBE0-D3(BJ) relaxations and vibrations, in the DFT code, 2 runs (47 to 56 atoms): 1,035 to 1,572 s each on 32 vCPUs (AMD EPYC).", "single points in four functionals, with PBE0's charges and bond orders, in the DFT code, 3 runs (47 to 59 atoms): 306 to 547 s each on 32 vCPUs (AMD EPYC).", "PBE0-D3(BJ) relaxations and vibrations, in the DFT code, 2 runs (3 to 12 atoms): 7 to 21 s each on 4 vCPUs (AMD EPYC).", "single points in four functionals, with PBE0's charges and bond orders, in the DFT code, 2 runs (3 to 12 atoms): 13 to 40 s each on 4 vCPUs (AMD EPYC).", "PBE0 single points without and with spin–orbit coupling, in the DFT code, 3 runs (47 to 59 atoms): 54 to 109 s each on 16 vCPUs (AMD EPYC, Intel Xeon).", "PBE0 single points without and with spin–orbit coupling, in the DFT code, 2 runs (3 to 12 atoms): 3 to 5 s each on 4 vCPUs (AMD EPYC).", "search for the saddle point, with the learned potential OrbMol-v2 (59 atoms): 4,937 s on 4 vCPUs (AMD EPYC).", "PBE0-D3(BJ) saddle search and vibrations, in the DFT code (59 atoms): 1,148 s on 32 vCPUs (AMD EPYC)."]}